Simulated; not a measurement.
{"formula": "BaSnSi3O9", "space_group": "P-6c2", "property": "point defect", "of": {"defect": "Sn on Ba's site"}, "method": {"name": "r²SCAN supercell at one k-point, searched from several starting structures in PBEsol, relaxed in VASP, given its energies by single points in our DFT code, corrected for its size, and set against HSE06's band edges", "program": "VASP 6.6.1 for the supercells' structures, with our DFT code for their energies, our DFT code for the band edges and the permittivity, and pydefect 0.10.1 for the correction", "known_error": "This sort of defect wasn't checked systematically, but donors' levels deeper than 0.1 eV were 0.4 eV from measured ones on average, and anion vacancies' 0.6 eV; formation energies were 0.5 eV off for Schottky and Frenkel pairs, nearly all in halides, and a like calculation of neutral oxygen vacancies was 0.8 eV off. All those tests but the oxygen vacancies' had VASP's energies for the supercells, and not our DFT code's. The cells weren't relaxed again in our DFT code, which would usually change the energies only slightly."}, "notes": ["Charges from +2 to −2 were calculated, in a supercell of 84 atoms whose images lie 9.9 Å apart. There, at one mean-value k-point, away from Γ, VASP relaxed 19 defect structures with PBEsol, and then, with r²SCAN, the best at each charge that the defect held. A relaxation stops, often at its first step in the second functional, once it is predicted to gain under 4 meV more in the first or 8 meV in the second, and that gain is counted. One that runs out of steps may have up to 50 meV left. The size correction (after Kumagai and Oba) uses a static permittivity of 7.2 to 8.1 by axis.", "O₂ is taken as no richer than at 1000 K and 1 bar, and all else is at 0 K.", "The remaining notes are on the crystal's structure and ground state.", "The gap in r²SCAN is typically 20 to 30% too narrow, by our tests."], "caution": "Some of these results are doubtful; see the notes after them.", "values": {"host_band_gap_eV": 5.8, "stable_charges": [0, -1], "further_charges_may_be_stable": true, "transition_levels": [{"charges": "0/-1", "above_valence_band_eV": 5.13, "below_conduction_band_eV": 0.67}], "formation_energy_with_fermi_level_at_valence_band_top_eV": {"0": 1.07, "-1": 6.2, "-2": 12.72}, "formation_energy_with_fermi_level_in_mid_gap_eV": 1.07, "growth_for_these_energies": {"favours_the_defect": "most", "chemical_potentials_from_elements_at_0_K_eV": {"Sn": 0.0, "Ba": -4.86}, "in_equilibrium_with": ["elemental Sn", "solid SiO₂ from the Materials Project", "solid SnO₂ from the Materials Project"]}, "opposite_growth": {"chemical_potentials_from_elements_at_0_K_eV": {"Sn": -3.67, "Ba": -5.92}, "in_equilibrium_with": ["O₂ gas at 1000 K and 1 bar", "solid Ba₂Si₃O₈ from the Materials Project"], "adds_to_formation_energy_eV": 2.61}, "unpaired_electrons": {"0": 0, "-1": 1}}, "structure": {"cell": {"a": 6.753, "c": 9.888}, "sites": [["Ba", "2a", 0, 0, 0], ["Sn", "2c", "1/3", "2/3", 0], ["Si", "6k", 0.4479, 0.0503, 0.25], ["O", "6k", 0.4173, 0.2774, 0.25], ["O", "12l", 0.0873, 0.41, 0.1144]], "relaxed_in": "r²SCAN", "starting_structure": "a measured one from the Crystallography Open Database"}, "ground_state": {"method": "r²SCAN", "program": "our DFT code", "energy_above_hull_meV_per_atom": 0, "magnetic_order": "none"}, "notes_on_the_results": {"notes": ["Aligned by the mean electrostatic potential, HSE06's valence-band top lies 0.86 eV below r²SCAN's, and its conduction-band bottom 0.29 eV above r²SCAN's, whose gap is 4.65 eV with the supercell's settings. These values leave out spin–orbit coupling, which hardly changes the ground state's gap. Unless it is said below, a deep level stays put while those edges move, so its depth changes by that edge's shift.", "The formation energies and levels are from single points in our DFT code with r²SCAN, at the same k-point, on the structures that VASP relaxed: the perfect cell's and the defect's at charges of +2, +1, 0, −1 and −2. The elements' energies are our DFT code's too, as the chemical potentials are. The structures, the spins, the orbitals that decide which states count and the relaxation that follows a capture are VASP's. So are r²SCAN's own gap and band edges above.", "At a charge of +2, it has 6 O at 2.27 Å, where Ba had 6 O at 2.77 Å. At a charge of 0, it has 6 O at 2.53 to 2.75 Å, where Ba had 6 O at 2.77 Å. At a charge of −1, with one unpaired electron and 74% of the atoms' spin on one Sn, it has 6 O at 2.59 to 3.05 Å, where Ba had 6 O at 2.77 Å, and lies 0.5 Å off the site.", "The following capture's numbers are only for information, and aren't settled, since the energy of one of its two charges isn't. At a charge of +2 the defect can capture an electron from the conduction-band bottom, which frees 4.82 eV. The atoms then move, by 3.8 amu^½ Å in mass-weighted distance, and give 1.45 eV to phonons, so the emission peaks at 3.37 eV. Of that relaxation, 0.35 eV is the correction for the cell's size, mostly for the ions' polarisation beyond it. The motion and its forces are only those within the cell. By the forces that set off that motion, the phonons' mean energy is 61 meV, and so the Huang–Rhys factor is 24. That makes the band 0.70 eV wide at half its height in the cold, and 0.77 eV at 300 K. The two states' parabolas cross 2.0 eV up, which is the classical barrier to capture without light. Any error in HSE06's gap passes into these energies. This capture is at the level (+2/+1), 0.98 eV above the valence-band top and 4.82 eV below the conduction-band bottom. That isn't among the levels above, since the state at a charge of +1 misses being stable by 0.03 eV where it comes nearest. In that state, with one unpaired electron and 34% of the atoms' spin on one Sn, it has 6 O at 2.48 Å, where Ba had 6 O at 2.77 Å.", "At a charge of +2, but for the move of the valence-band top to HSE06's, holes are bound hardly more deeply than in the perfect crystal, if at all, and may lie on the host. So that charge isn't counted. Whether a charge more positive than 0 is stable isn't known, since that turns on an energy that this method can't give.", "These numbers aren't settled, and are only for information. With the Fermi level at the valence-band top, the formation energy came out at −0.84 eV at a charge of +2 and 0.14 eV at +1. Counted from the valence-band top, the runs put the level (+2/0) at 0.95 eV.", "Only the nearest neighbours are listed, so longer bonds may be left out. HSE06 often makes so wide a gap too narrow, by a few tenths of an eV or, in the widest, by over 2 eV, so levels may lie further from one edge or both than is given, and one just inside the true gap may be missed. The edges' error also passes into the formation energies of charged states, and of those with a shallow or localised carrier."]}, "run_times": {"this_property": ["Our DFT code, r²SCAN single point (28 atoms, 48 k-points): 6 s on 16 vCPUs (AMD EPYC).", "Our DFT code, r²SCAN single point, 6 runs (84 atoms, 1 k-point): from 24 s to 97 s (spin-polarised, charged cell) on 4 vCPUs (Intel Xeon), summing to 6.3 min.", "Our DFT code, HSE06 single point with band energies (28 atoms, 18 k-points, bands at 1 k-point): 85 s on 16 vCPUs (AMD EPYC).", "Our DFT code, r²SCAN single point with band energies (28 atoms, 75 k-points, bands at 4 k-points): 21 s on 4 vCPUs (AMD EPYC).", "Our DFT code, r²SCAN DFPT Γ-point phonons, permittivity and Born charges with their ground state (28 atoms, 48 k-points, further k-points of its own for the field's response): 3.0 min on 4 vCPUs (AMD EPYC 9R45).", "pydefect, finite-size charge corrections, 20 runs: 2 to 4 s each on 4 vCPUs (AMD EPYC), summing to 59 s.", "Its runs, timed or not, include those on the perfect crystal, and any on an element, but not those behind its hull of competing phases."]}}